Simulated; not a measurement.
{"material": "amorphous Ge₆₃Nb₂₉Ti₈ oxide", "nominal_atomic_percent": {"Ge": 20.03, "Nb": 9.22, "O": 68.2, "Ti": 2.54}, "how_its_cells_were_made": "The learned potential PET-MAD-S 1.6 cooled 6 melts of about 100 atoms (starting temperature 3100 to 4200 K) at 67 to 91 K/ps, with its pressure corrected to DFT's, to 45% of their starting temperature, and then to 300 K in a few ps. VASP, in r²SCAN+rVV10 without spin, then relaxed each glass's atoms and volume at 0 K. Springs kept the hot anions from pairing. So fast a quench leaves more disorder than a real glass has, and the composition may really crystallise or unmix.", "cell": "Number 6 of 6. One cell's values scatter about the glass's.", "atoms_in_the_cell": {"Ge": 20, "Nb": 10, "O": 71, "Ti": 3}, "structure": {"method": "A learned potential's quench, last relaxed in r²SCAN+rVV10 by our DFT code.", "cubic_cell_side_angstrom": 11.866, "positions_angstrom": {"Ge": [[11.11, 11.7, 4.6], [9.52, 9.0, 4.75], [4.12, 8.58, 2.17], [1.89, 10.41, 5.47], [9.64, 4.79, 5.19], [10.22, 11.54, 9.14], [7.51, 0.54, 9.34], [0.72, 2.98, 0.34], [3.11, 8.99, 9.23], [4.33, 4.31, 9.84], [2.87, 11.3, 0.93], [3.19, 3.86, 2.2], [0.18, 0.5, 11.53], [8.59, 2.69, 11.36], [6.17, 1.28, 6.74], [1.88, 6.56, 2.61], [10.53, 6.68, 2.73], [3.01, 4.89, 6.97], [7.14, 5.25, 11.04], [6.64, 8.58, 4.08]], "Nb": [[10.43, 5.38, 11.33], [11.47, 5.52, 7.96], [2.71, 1.45, 6.88], [9.73, 1.38, 2.24], [3.72, 8.12, 5.94], [0.02, 8.89, 7.53], [5.99, 5.67, 2.36], [7.45, 11.74, 4.08], [4.12, 0.65, 9.78], [10.94, 2.19, 7.01]], "O": [[11.17, 10.46, 8.2], [10.41, 1.33, 8.64], [5.9, 0.47, 3.25], [7.93, 4.88, 5.5], [4.66, 0.96, 7.56], [11.23, 1.13, 3.47], [4.56, 2.6, 9.99], [5.28, 9.37, 3.13], [3.16, 6.29, 5.94], [11.41, 1.66, 0.92], [7.14, 5.6, 0.86], [10.29, 6.51, 1.01], [4.24, 4.95, 8.21], [7.53, 10.03, 3.39], [3.69, 0.45, 11.62], [10.02, 3.57, 10.86], [9.61, 10.77, 4.41], [11.02, 7.43, 8.17], [3.47, 9.87, 5.03], [5.24, 5.32, 4.17], [6.98, 4.09, 2.96], [3.36, 9.63, 1.0], [0.95, 1.92, 10.78], [5.94, 0.08, 9.85], [8.45, 1.1, 10.71], [7.18, 3.52, 10.76], [0.88, 2.29, 6.82], [6.04, 2.51, 5.54], [1.56, 8.8, 6.25], [2.59, 1.29, 8.75], [6.89, 7.14, 3.08], [4.37, 4.86, 1.37], [10.79, 8.91, 5.93], [10.13, 3.14, 5.56], [3.52, 0.84, 5.21], [8.78, 2.71, 1.21], [3.17, 3.29, 6.36], [10.81, 0.49, 6.18], [1.4, 5.2, 7.65], [3.02, 4.97, 10.8], [9.78, 8.16, 3.24], [11.53, 5.8, 9.96], [10.65, 5.78, 6.23], [7.97, 8.48, 5.33], [0.66, 10.72, 4.29], [3.56, 7.85, 10.48], [8.55, 11.05, 8.92], [1.2, 11.2, 0.42], [3.02, 7.73, 3.32], [9.99, 5.21, 3.52], [4.1, 2.79, 3.2], [2.16, 4.91, 3.13], [0.33, 7.02, 3.17], [0.02, 4.52, 0.57], [1.42, 8.81, 8.89], [3.04, 0.14, 2.5], [6.83, 11.74, 5.86], [3.54, 10.67, 9.49], [2.15, 6.74, 0.88], [2.23, 2.82, 1.19], [10.68, 3.88, 8.1], [1.77, 11.59, 6.74], [5.43, 8.05, 5.36], [5.5, 5.56, 10.49], [4.83, 7.26, 1.21], [8.51, 1.38, 3.78], [7.38, 1.64, 7.97], [9.28, 11.72, 1.61], [8.69, 5.9, 10.56], [3.96, 8.49, 7.74], [10.87, 11.39, 10.76]], "Ti": [[4.18, 1.03, 3.56], [6.49, 4.1, 4.67], [3.61, 6.5, 11.7]]}}, "density": {"method": "The volume that VASP's r²SCAN+rVV10 gave after the learned potential's quench.", "known_error": "It was 4% from the measured density (root mean square) in 45 oxide glasses and dense films.", "g_per_cm3": 3.64}, "thermal_conductivity": {"method": "Calculated by the harmonic theory of Allen and Feldman, in r²SCAN+rVV10 without spin, by our plane-wave PAW DFT code. That relaxed the cell's atoms again at its volume, to 0.003 eV/Å, and found its force constants by perturbation theory, at 500 eV and Γ. They were interpolated to 4×4×4 wavevectors, with the long-ranged forces of the Born charges. A mode's diffusivity sums its couplings to the others by the heat flux, and we gave that sum's delta function a Gaussian's standard deviation of 1.1 meV, which is four spacings of the lower half of the modes. The modes have Bose–Einstein statistics, and the structure is frozen at every temperature. Anharmonicity, the long free paths of sound waves, any electrons' heat and a film's interfaces are left out.", "known_error": "It usually reads low, and it failed its check on films. For about 55 bulk oxide glasses at room temperature, it gave a median 0.8 of the measured value, and 0.65 to 1.1 for eight in ten. About a quarter of those were measured as diffusivities, which we multiplied by our own heat capacities. For 19 oxide and nitride films the median was 0.8 too, but that range was 0.5 to 1.6, and it predicted the changes between one laboratory's films no better than assuming none. In–Zn and In–Ga–Zn oxides read 0.45 to 0.75, and no oxide of Hf or Zr could be checked. Other temperatures are nearly unchecked, and the cold values can be much lower still, as Si₃N₄'s was at 100 K.", "cautions": ["Some of these results are doubtful; see the notes after them."], "at_300_k_w_per_m_k": 0.632, "along_x_y_and_z_at_300_k_w_per_m_k": [0.67, 0.632, 0.594], "by_temperature_w_per_m_k": {"100 K": 0.38, "150 K": 0.484, "200 K": 0.55, "250 K": 0.597, "300 K": 0.632, "400 K": 0.679, "500 K": 0.707, "600 K": 0.725}, "notes_on_the_results": {"cautions": ["In this cell, some interpolated modes away from Γ are imaginary, and are left out."]}}, "dielectric_response": {"method": "Perturbation theory in r²SCAN+rVV10 by our DFT code, on a shifted 2×2×2 mesh, with the ions' part from the harmonic modes at Γ. One soft mode can dominate that part in a cell.", "known_error": "These weren't themselves checked against measurements. In 356 oxide cells both constants were a median 2% above those of a method in VASP, whose static constant erred by about 25% against measured oxides. That one was 1.6 to 1.8 times too high for five of nine films with much La or Zr, and only 0.4 to 0.6 of the four highest measured constants, those of Nb₂O₅, SrTa₂O₆, LaLuO₃ and a bismuth borate.", "electronic_dielectric_constant": 3.17, "static_dielectric_constant": 8.67, "mean_born_charges_e": {"Ge": 3.67, "Nb": 5.52, "O": -1.99, "Ti": 4.2}}, "run_times": ["r²SCAN+rVV10 relaxation, perturbation theory with a field and Allen–Feldman sums in our DFT code (104 atoms): 988 s on 16 vCPUs (AMD EPYC)."]}